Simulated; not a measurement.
{"formula": "NaCm(SeO4)2", "space_group": "P-1", "property": "refractive index and optical absorption", "method": {"name": "r²SCAN by independent particles, moved to HSE06's gap, without excitons, local fields, phonons or spin–orbit coupling", "program": "dft", "known_error": "We have no test on magnets, and in our tests on 54 other crystals with direct gaps over 1.2 eV, it missed the refractive index measured below the gap by 3% on average."}, "notes": ["In a magnet one shift for all transitions is crude, and those within an ion's own shell, which colour many such crystals, are missing. If p, d or f levels of Cm form a band edge, spin–orbit coupling mixes them, which can brighten a weak or forbidden transition, though not one that parity forbids, and can shrink the spread between polarisations. r²SCAN misplaces the f levels of Cm, so the transitions from or to them are unreliable.", "Spin–orbit coupling, which is left out, narrows the band gap by an estimated 0.64 eV, and may move the onsets by as much.", "The onsets share the error of HSE06's gap. We have no test on such magnets, and in our tests on four magnetic dioxides of actinides HSE06 missed the measured gap by 0.3 eV on average.", "The remaining notes are on the crystal's structure and ground state.", "Nearly all the compounds of Cm from which the hull is built are copies of like elements' compounds, so a missing competing phase is likelier than usual.", "The gap in r²SCAN is typically 20 to 30% too narrow, by our tests.", "With spin–orbit coupling a gap in r²SCAN is usually too narrow, so it needn't be nearer the real one than the gap without.", "r²SCAN can choose the wrong magnetic order, or give one to a crystal that really has none."], "caution": "The crystal's structure or ground state is in some doubt; see the notes after the results.", "structure": {"cell": {"a": 6.58, "b": 7.08, "c": 7.319, "alpha": 80.62, "beta": 83.31, "gamma": 89.51}, "sites": [["Na", "2i", 0.0728, 0.1912, 0.221], ["Cm", "2i", 0.3546, 0.6937, 0.3025], ["Se", "2i", 0.134, 0.3133, 0.7164], ["Se", "2i", 0.4282, 0.7844, 0.789], ["O", "2i", 0.0071, 0.8547, 0.3407], ["O", "2i", 0.0342, 0.5156, 0.2641], ["O", "2i", 0.2562, 0.2415, 0.8966], ["O", "2i", 0.2748, 0.794, 0.9815], ["O", "2i", 0.2842, 0.7859, 0.6197], ["O", "2i", 0.3241, 0.3863, 0.5492], ["O", "2i", 0.4099, 0.0335, 0.2596], ["O", "2i", 0.4333, 0.4086, 0.1821]], "relaxed_in": "r²SCAN", "starting_structure": "a guess, made by putting other elements into another crystal's structure, with its cell estimated from like compounds, by learned potentials and a fit to DFT's volumes"}, "values": {"refractive_index_at_long_wavelengths": 1.76, "electronic_permittivity": 3.09, "refractive_index_at_589_nm": 1.78, "refractive_index_at_589_nm_by_polarisation": {"at 21° from c": 1.76, "at 8° from b": 1.76, "at 16° from a": 1.81}, "birefringence_at_long_wavelengths": 0.052, "birefringence_at_589_nm": 0.054, "abbe_number": 53, "onset_of_direct_absorption_at_1_per_μm_eV": 6.08, "onset_above_band_gap_eV": 0.58, "onset_of_direct_absorption_at_10_per_μm_eV": 6.78, "direct_absorption_at_589_nm_per_μm": 0, "efficiency_of_an_ideal_solar_cell_0.5_μm_thick_by_direct_absorption_percent": 0.0}, "ground_state": {"method": "r²SCAN", "program": "dft", "energy_above_hull_meV_per_atom": 0, "magnetic_order": "antiferromagnetic", "kind_of_order_is_decided_in_this_method": false}, "notes_on_the_results": {"notes": ["Every transition is moved up by 1.56 eV, which makes the least direct gap 5.57 eV, as in HSE06. The band gap in HSE06 is 5.50 eV, and without phonons nothing is absorbed between the two.", "The transition across r²SCAN's least direct gap, at Γ, is weak: its Kane energy 2|p|²/m is 0.03 eV, as a mean over polarisations. The first transition at that point whose mean Kane energy is 1 eV or more lies 1.27 eV higher.", "Direct absorption that is under 1 per μm, but can still matter in a thick piece, begins at the least direct gap of 5.57 eV.", "Some polarisation reaches 1 per μm at 5.90 eV, and at 6.17 eV all of them do, a spread of 0.27 eV. The first polarisation lies at 39° from c and the last at 19° from a, 85° apart.", "Up to 13 eV, the mean ε₂, smoothed by 0.1 eV, has peaks of 3.6 at 8.7 eV, 3.3 at 10.0 eV and 4.0 at 12.5 eV.", "The remaining notes are on the crystal's structure and ground state.", "The magnetic order is undecided, since the lowest states are too close to rank with confidence.", "The gap depends on the order: in r²SCAN and on the same k-points, another state, with a net moment of 7.0 μB per formula unit, has a gap that is 0.15 eV narrower."]}, "run_times": {"this_property": ["HSE06 single point with band energies (24 atoms, 16 k-points, bands at 1 k-point, spin-polarised): 4.2 min on 16 vCPUs (AMD EPYC).", "r²SCAN single point with independent-particle optics, 2 runs (24 atoms, 120 k-points, spin-polarised): 88 s (1 k-point for the optics, 66 empty bands) and 10 min (96 empty bands, k·p interpolation between the k-points) on 16 vCPUs (AMD EPYC).", "Together these used 4.2 vCPU-hours."]}}